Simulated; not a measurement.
{"material": "amorphous Si₀.₉Ba₀.₁O₁.₃₈N₀.₃₅ on GaN", "family": "amorphous insulators on GaN and silicon carbide", "design": {"channel": "GaN", "host": "Si", "guest": "Ba", "share": 0.1, "nitrogen": 0.2}, "what": "one periodic stack of amorphous Si₀.₉Ba₀.₁O₁.₃₈N₀.₃₅ and GaN(0001), with two interfaces", "formula": "Ba5Ga120H18N138O71Si42", "method": "Quenched from the melt with the learned potential PET-MAD, and partly relaxed in r²SCAN with the channel's inner planes held. The barriers use this stack's line-up, HSE06 edges for the channel, and dielectric-dependent PBE0 edges for the vibrating glass. The channel is two mirrored halves, whose backs are capped with hydrogen and face each other across a gap.", "check_against_measurements": {"summary": "Barriers for holes were compared with 18 photoemission values from three groups, mostly of simple oxides on GaN. A change of insulator within one group's values was 0.63 eV off, against 1.03 eV for predicting no change, but among the metal oxides alone it was hardly better than predicting no change. Barriers for electrons failed the same check (1.6 eV off, no better than no change), and oxynitrides, the interface's own dipole and the other properties are unchecked.", "properties": {"barrier for holes": {"bar": "missed, with an error in a change of 0.63 eV, where 0.5 was allowed and predicting no change gives 1.03", "least_change_taken_as_resolved": "0.65 eV"}}, "failed": {"barrier for electrons": "an error in a change of 1.63 eV, against a bar of 0.50 and 1.60 for predicting no change"}}, "known_limit": "Against 12 measured cases on GaN and SiC, ten of this method's conduction edges were within about 0.8 eV, as often high as low. MgO's was about 3 eV too low, and that of an oxide of Al and Ti 1.5 eV too high. So a change in the barrier for electrons between insulators was no better than predicting none.", "caveats": ["By our own rule, a cell is partly crystallised if its cations' strongest Bragg peak is over half a perfect crystal's. Glassy ones have 0.15 to 0.4 of it, and some lie between.", "The hybrid's gaps of these glasses can miss those of real films by about 2 eV either way. Silica's is 9.9 eV against a measured 8.9 (Afanas'ev and Stesmans, 2000), and MgO's barriers on GaN are 2.3 eV for holes and 0.1 for electrons, against a measured 1.2 and 2.8 (Supardan and colleagues, 2019)."], "against_photoemission": "This very pair wasn't compared. In the check's SiO₂ on GaN, the barrier for holes is within 0.1 eV of the median of 2 series of measurements (whose values span 1.2 eV). Nitrogen moves the valence edge, and this design may miss by another amount.", "quench_ps": 13.8, "partly_crystallised": false, "strongest_bragg_peak_of_the_cations": 0.181, "barriers_ev": {"electrons": 3.868, "holes": 0.111}, "r2scan_gap_at_one_k_point_ev": 0.162, "largest_force_left_ev_angstrom": 0.121, "structure_from_learned_potential": {"lattice_angstrom": [[9.567, 5.524, 0.0], [-9.567, 5.524, 0.0], [0.0, 0.0, 47.972]], "sites_fractional": [["Ga", 0.9998, 0.5049, 0.5783], ["Ga", 0.1775, 0.8445, 0.5852], ["Ga", 0.0006, 0.0055, 0.5784], ["Ga", 0.1732, 0.3405, 0.5855], ["Ga", 0.3255, 0.6677, 0.5864], ["Ga", 0.3358, 0.1707, 0.5822], ["Ga", 0.4999, 0.5037, 0.5825], ["Ga", 0.6628, 0.8348, 0.5861], ["Ga", 0.5037, 0.0107, 0.5859], ["Ga", 0.6631, 0.3357, 0.5829], ["Ga", 0.8373, 0.672, 0.5862], ["Ga", 0.8293, 0.1767, 0.5863], ["N", 0.1647, 0.6727, 0.5707], ["N", 0.3378, 0.0059, 0.5699], ["N", 0.1657, 0.1726, 0.5705], ["N", 0.333, 0.5069, 0.5711], ["N", 0.4948, 0.8354, 0.5732], ["N", 0.4982, 0.3364, 0.5691], ["N", 0.6707, 0.6738, 0.5715], ["N", 0.8323, 0.0073, 0.5733], ["N", 0.6676, 0.1716, 0.5702], ["N", 0.8332, 0.5035, 0.5703], ["N", 0.0049, 0.839, 0.5728], ["N", 0.0031, 0.3369, 0.573], ["Ga", 0.1685, 0.6688, 0.5299], ["Ga", 0.3347, 0.0007, 0.5302], ["Ga", 0.1682, 0.1688, 0.5296], ["Ga", 0.3336, 0.5014, 0.5306], ["Ga", 0.4987, 0.8335, 0.5318], ["Ga", 0.4999, 0.3335, 0.5295], ["Ga", 0.6673, 0.6679, 0.531], ["Ga", 0.8309, 0.0005, 0.5307], ["Ga", 0.6659, 0.1667, 0.5303], ["Ga", 0.8317, 0.5001, 0.5297], ["Ga", 0.0006, 0.832, 0.5306], ["Ga", 0.0004, 0.3321, 0.5306], ["N", 0.0, 0.5, 0.5174], ["N", 0.1667, 0.8333, 0.5174], ["N", 0.0, 0.0, 0.5174], ["N", 0.1667, 0.3333, 0.5174], ["N", 0.3333, 0.6667, 0.5174], ["N", 0.3333, 0.1667, 0.5174], ["N", 0.5, 0.5, 0.5174], ["N", 0.6667, 0.8333, 0.5174], ["N", 0.5, 0.0, 0.5174], ["N", 0.6667, 0.3333, 0.5174], ["N", 0.8333, 0.6667, 0.5174], ["N", 0.8333, 0.1667, 0.5174], ["Ga", 0.0, 0.5, 0.4766], ["Ga", 0.1667, 0.8333, 0.4766], ["Ga", 0.0, 0.0, 0.4766], ["Ga", 0.1667, 0.3333, 0.4766], ["Ga", 0.3333, 0.6667, 0.4766], ["Ga", 0.3333, 0.1667, 0.4766], ["Ga", 0.5, 0.5, 0.4766], ["Ga", 0.6667, 0.8333, 0.4766], ["Ga", 0.5, 0.0, 0.4766], ["Ga", 0.6667, 0.3333, 0.4766], ["Ga", 0.8333, 0.6667, 0.4766], ["Ga", 0.8333, 0.1667, 0.4766], ["N", 0.1667, 0.6667, 0.4632], ["N", 0.3333, 1.0, 0.4632], ["N", 0.1667, 0.1667, 0.4632], ["N", 0.3333, 0.5, 0.4632], ["N", 0.5, 0.8333, 0.4632], ["N", 0.5, 0.3333, 0.4632], ["N", 0.6667, 0.6667, 0.4632], ["N", 0.8333, 1.0, 0.4632], ["N", 0.6667, 0.1667, 0.4632], ["N", 0.8333, 0.5, 0.4632], ["N", 0.0, 0.8333, 0.4632], ["N", 1.0, 0.3333, 0.4632], ["Ga", 0.1667, 0.6667, 0.4225], ["Ga", 0.3333, 1.0, 0.4225], ["Ga", 0.1667, 0.1667, 0.4225], ["Ga", 0.3333, 0.5, 0.4225], ["Ga", 0.5, 0.8333, 0.4225], ["Ga", 0.5, 0.3333, 0.4225], ["Ga", 0.6667, 0.6667, 0.4225], ["Ga", 0.8333, 1.0, 0.4225], ["Ga", 0.6667, 0.1667, 0.4225], ["Ga", 0.8333, 0.5, 0.4225], ["Ga", 0.0, 0.8333, 0.4225], ["Ga", 1.0, 0.3333, 0.4225], ["N", 0.0, 0.5, 0.4091], ["N", 0.1667, 0.8333, 0.4091], ["N", 0.0, 0.0, 0.4091], ["N", 0.1667, 0.3333, 0.4091], ["N", 0.3333, 0.6667, 0.4091], ["N", 0.3333, 0.1667, 0.4091], ["N", 0.5, 0.5, 0.4091], ["N", 0.6667, 0.8333, 0.4091], ["N", 0.5, 0.0, 0.4091], ["N", 0.6667, 0.3333, 0.4091], ["N", 0.8333, 0.6667, 0.4091], ["N", 0.8333, 0.1667, 0.4091], ["Ga", 0.0, 0.5, 0.3683], ["Ga", 0.1667, 0.8333, 0.3683], ["Ga", 0.0, 0.0, 0.3683], ["Ga", 0.1667, 0.3333, 0.3683], ["Ga", 0.3333, 0.6667, 0.3683], ["Ga", 0.3333, 0.1667, 0.3683], ["Ga", 0.5, 0.5, 0.3683], ["Ga", 0.6667, 0.8333, 0.3683], ["Ga", 0.5, 0.0, 0.3683], ["Ga", 0.6667, 0.3333, 0.3683], ["Ga", 0.8333, 0.6667, 0.3683], ["Ga", 0.8333, 0.1667, 0.3683], ["N", 0.1667, 0.6667, 0.355], ["N", 0.3333, 1.0, 0.355], ["N", 0.1667, 0.1667, 0.355], ["N", 0.3333, 0.5, 0.355], ["N", 0.5, 0.8333, 0.355], ["N", 0.5, 0.3333, 0.355], ["N", 0.6667, 0.6667, 0.355], ["N", 0.8333, 1.0, 0.355], ["N", 0.6667, 0.1667, 0.355], ["N", 0.8333, 0.5, 0.355], ["N", 0.0, 0.8333, 0.355], ["N", 1.0, 0.3333, 0.355], ["H", 0.3333, 1.0, 0.3337], ["H", 0.1667, 0.1667, 0.3337], ["H", 0.3333, 0.5, 0.3337], ["H", 0.5, 0.8333, 0.3337], ["H", 0.6667, 0.6667, 0.3337], ["H", 0.6667, 0.1667, 0.3337], ["H", 0.8333, 0.5, 0.3337], ["H", 0.0, 0.8333, 0.3337], ["H", 1.0, 0.3333, 0.3337], ["Ga", 0.0106, 0.5036, 0.0018], ["Ga", 0.1614, 0.832, 0.0004], ["Ga", 0.0002, 0.9959, 0.9947], ["Ga", 0.1685, 0.3339, 0.999], ["Ga", 0.3341, 0.67, 0.0042], ["Ga", 0.3316, 0.1685, 0.0045], ["Ga", 0.4999, 0.5082, 0.9982], ["Ga", 0.6658, 0.8354, 0.0009], ["Ga", 0.5014, 0.001, 0.9989], ["Ga", 0.673, 0.3327, 0.0032], ["Ga", 0.8296, 0.6596, 0.9994], ["Ga", 0.8445, 0.1706, 0.9984], ["N", 0.1693, 0.672, 0.0158], ["N", 0.3343, 0.0019, 0.0122], ["N", 0.1638, 0.1638, 0.013], ["N", 0.3335, 0.5013, 0.014], ["N", 0.5016, 0.8381, 0.015], ["N", 0.5034, 0.3375, 0.0115], ["N", 0.667, 0.6677, 0.013], ["N", 0.8365, 0.0009, 0.0118], ["N", 0.6704, 0.1655, 0.012], ["N", 0.8376, 0.4986, 0.0138], ["N", 0.9937, 0.8283, 0.0128], ["N", 0.006, 0.3344, 0.0146], ["Ga", 0.1666, 0.6672, 0.0554], ["Ga", 0.3333, 0.9987, 0.0542], ["Ga", 0.1639, 0.1656, 0.054], ["Ga", 0.3328, 0.4993, 0.0543], ["Ga", 0.5008, 0.8341, 0.0549], ["Ga", 0.5008, 0.3353, 0.0544], ["Ga", 0.6669, 0.6671, 0.0538], ["Ga", 0.8349, 0.0005, 0.053], ["Ga", 0.6678, 0.1655, 0.0539], ["Ga", 0.8353, 0.5014, 0.0547], ["Ga", 0.9987, 0.8333, 0.0534], ["Ga", 0.001, 0.3333, 0.0544], ["N", 0.0, 0.5, 0.0675], ["N", 0.1667, 0.8333, 0.0675], ["N", 0.0, 0.0, 0.0675], ["N", 0.1667, 0.3333, 0.0675], ["N", 0.3333, 0.6667, 0.0675], ["N", 0.3333, 0.1667, 0.0675], ["N", 0.5, 0.5, 0.0675], ["N", 0.6667, 0.8333, 0.0675], ["N", 0.5, 0.0, 0.0675], ["N", 0.6667, 0.3333, 0.0675], ["N", 0.8333, 0.6667, 0.0675], ["N", 0.8333, 0.1667, 0.0675], ["Ga", 0.0, 0.5, 0.1083], ["Ga", 0.1667, 0.8333, 0.1083], ["Ga", 0.0, 0.0, 0.1083], ["Ga", 0.1667, 0.3333, 0.1083], ["Ga", 0.3333, 0.6667, 0.1083], ["Ga", 0.3333, 0.1667, 0.1083], ["Ga", 0.5, 0.5, 0.1083], ["Ga", 0.6667, 0.8333, 0.1083], ["Ga", 0.5, 0.0, 0.1083], ["Ga", 0.6667, 0.3333, 0.1083], ["Ga", 0.8333, 0.6667, 0.1083], ["Ga", 0.8333, 0.1667, 0.1083], ["N", 0.1667, 0.6667, 0.1216], ["N", 0.3333, 1.0, 0.1216], ["N", 0.1667, 0.1667, 0.1216], ["N", 0.3333, 0.5, 0.1216], ["N", 0.5, 0.8333, 0.1216], ["N", 0.5, 0.3333, 0.1216], ["N", 0.6667, 0.6667, 0.1216], ["N", 0.8333, 1.0, 0.1216], ["N", 0.6667, 0.1667, 0.1216], ["N", 0.8333, 0.5, 0.1216], ["N", 0.0, 0.8333, 0.1216], ["N", 1.0, 0.3333, 0.1216], ["Ga", 0.1667, 0.6667, 0.1624], ["Ga", 0.3333, 1.0, 0.1624], ["Ga", 0.1667, 0.1667, 0.1624], ["Ga", 0.3333, 0.5, 0.1624], ["Ga", 0.5, 0.8333, 0.1624], ["Ga", 0.5, 0.3333, 0.1624], ["Ga", 0.6667, 0.6667, 0.1624], ["Ga", 0.8333, 1.0, 0.1624], ["Ga", 0.6667, 0.1667, 0.1624], ["Ga", 0.8333, 0.5, 0.1624], ["Ga", 0.0, 0.8333, 0.1624], ["Ga", 1.0, 0.3333, 0.1624], ["N", 0.0, 0.5, 0.1758], ["N", 0.1667, 0.8333, 0.1758], ["N", 0.0, 0.0, 0.1758], ["N", 0.1667, 0.3333, 0.1758], ["N", 0.3333, 0.6667, 0.1758], ["N", 0.3333, 0.1667, 0.1758], ["N", 0.5, 0.5, 0.1758], ["N", 0.6667, 0.8333, 0.1758], ["N", 0.5, 0.0, 0.1758], ["N", 0.6667, 0.3333, 0.1758], ["N", 0.8333, 0.6667, 0.1758], ["N", 0.8333, 0.1667, 0.1758], ["Ga", 0.0, 0.5, 0.2166], ["Ga", 0.1667, 0.8333, 0.2166], ["Ga", 0.0, 0.0, 0.2166], ["Ga", 0.1667, 0.3333, 0.2166], ["Ga", 0.3333, 0.6667, 0.2166], ["Ga", 0.3333, 0.1667, 0.2166], ["Ga", 0.5, 0.5, 0.2166], ["Ga", 0.6667, 0.8333, 0.2166], ["Ga", 0.5, 0.0, 0.2166], ["Ga", 0.6667, 0.3333, 0.2166], ["Ga", 0.8333, 0.6667, 0.2166], ["Ga", 0.8333, 0.1667, 0.2166], ["N", 0.1667, 0.6667, 0.2299], ["N", 0.3333, 1.0, 0.2299], ["N", 0.1667, 0.1667, 0.2299], ["N", 0.3333, 0.5, 0.2299], ["N", 0.5, 0.8333, 0.2299], ["N", 0.5, 0.3333, 0.2299], ["N", 0.6667, 0.6667, 0.2299], ["N", 0.8333, 1.0, 0.2299], ["N", 0.6667, 0.1667, 0.2299], ["N", 0.8333, 0.5, 0.2299], ["N", 0.0, 0.8333, 0.2299], ["N", 1.0, 0.3333, 0.2299], ["H", 0.3333, 1.0, 0.2512], ["H", 0.1667, 0.1667, 0.2512], ["H", 0.3333, 0.5, 0.2512], ["H", 0.5, 0.8333, 0.2512], ["H", 0.6667, 0.6667, 0.2512], ["H", 0.6667, 0.1667, 0.2512], ["H", 0.8333, 0.5, 0.2512], ["H", 0.0, 0.8333, 0.2512], ["H", 1.0, 0.3333, 0.2512], ["O", 0.3358, 0.0353, 0.6637], ["N", 0.5104, 0.2433, 0.895], ["Si", 0.7396, 0.5693, 0.8321], ["Si", 0.2712, 0.5443, 0.7084], ["O", 0.7334, 0.4919, 0.9124], ["O", 0.6031, 0.7846, 0.6766], ["O", 0.9801, 0.2813, 0.7536], ["O", 0.3829, 0.8188, 0.6579], ["Si", 0.3812, 0.5784, 0.8026], ["O", 0.3102, 0.9268, 0.8807], ["O", 0.8533, 0.4325, 0.7658], ["Si", 0.9331, 0.3627, 0.9481], ["O", 0.963, 0.3738, 0.9149], ["O", 0.5657, 0.4691, 0.75], ["O", 0.9009, 0.518, 0.6689], ["N", 0.8755, 0.3442, 0.711], ["O", 0.9501, 0.9948, 0.8255], ["N", 0.0019, 0.0154, 0.7108], ["O", 0.6786, 0.928, 0.7815], ["O", 0.4299, 0.6588, 0.7153], ["Si", 0.7067, 0.4452, 0.9449], ["O", 0.2846, 0.1199, 0.936], ["Si", 0.1358, 0.3455, 0.7412], ["O", 0.7818, 0.3584, 0.955], ["Si", 0.6357, 0.9814, 0.7532], ["O", 0.8583, 0.9542, 0.6618], ["O", 0.3659, 0.5462, 0.6598], ["Si", 0.9774, 0.9358, 0.6799], ["O", 0.4681, 0.7967, 0.9185], ["O", 0.7296, 0.4647, 0.7116], ["O", 0.9055, 0.2205, 0.9625], ["O", 0.6203, 0.8208, 0.9633], ["Si", 0.2634, 0.1178, 0.6504], ["Si", 0.3389, 0.4392, 0.9433], ["O", 0.0595, 0.125, 0.9101], ["O", 0.1495, 0.7972, 0.9632], ["O", 0.0493, 0.4573, 0.8617], ["O", 0.8625, 0.9319, 0.8762], ["N", 0.3309, 0.6344, 0.8728], ["O", 0.1771, 0.6823, 0.8315], ["O", 0.4223, 0.2448, 0.7796], ["O", 0.2489, 0.6169, 0.6222], ["N", 0.6786, 0.502, 0.798], ["N", 0.4982, 0.4821, 0.6212], ["Si", 0.1109, 0.0364, 0.9313], ["Si", 0.5872, 0.863, 0.8101], ["N", 0.6407, 0.4677, 0.8577], ["O", 0.9218, 0.1971, 0.8744], ["Si", 0.65, 0.4915, 0.6319], ["O", 0.3353, 0.7133, 0.9651], ["O", 0.38, 0.366, 0.9179], ["Ba", 0.5608, 0.0242, 0.8838], ["O", 0.468, 0.9127, 0.7532], ["Si", 0.858, 0.6383, 0.6588], ["Si", 0.7869, 0.3891, 0.6894], ["Si", 0.1042, 0.0115, 0.828], ["O", 0.3529, 0.6567, 0.7774], ["Si", 0.3244, 0.3081, 0.6989], ["Si", 0.2044, 0.5741, 0.8498], ["O", 0.2015, 0.3447, 0.6236], ["Si", 0.3513, 0.4213, 0.6395], ["O", 0.1815, 0.5149, 0.7374], ["Si", 0.056, 0.7231, 0.8332], ["O", 0.451, 0.883, 0.8065], ["O", 0.5286, 0.6974, 0.8153], ["O", 0.6902, 0.0444, 0.6619], ["N", 0.5167, 0.0509, 0.6244], ["Si", 0.1614, 0.9098, 0.8804], ["Si", 0.9297, 0.3448, 0.8819], ["Si", 0.3564, 0.809, 0.7769], ["Si", 0.1025, 0.8431, 0.7779], ["O", 0.2157, 0.327, 0.9628], ["O", 0.3263, 0.2875, 0.6631], ["Ba", 0.0409, 0.6621, 0.72], ["N", 0.1549, 0.0046, 0.7619], ["O", 0.6655, 0.9103, 0.726], ["Si", 0.9054, 0.075, 0.8962], ["Si", 0.5239, 0.4159, 0.7812], ["N", 0.103, 0.8711, 0.813], ["Si", 0.6195, 0.5145, 0.719], ["O", 0.7766, 0.329, 0.8765], ["O", 0.0854, 0.9097, 0.9094], ["O", 0.9377, 0.7056, 0.7693], ["N", 0.0547, 0.5136, 0.9634], ["O", 0.1653, 0.0382, 0.8596], ["O", 0.2992, 0.1525, 0.6188], ["Si", 0.3183, 0.6606, 0.9058], ["Si", 0.6676, 0.1562, 0.6427], ["O", 0.6821, 0.5325, 0.6647], ["Si", 0.1348, 0.0839, 0.7323], ["O", 0.0398, 0.7665, 0.8646], ["N", 0.8149, 0.6338, 0.6236], ["Si", 0.4931, 0.8377, 0.9516], ["O", 0.4795, 0.5333, 0.9612], ["N", 0.9019, 0.5882, 0.821], ["N", 0.2103, 0.3659, 0.7059], ["O", 0.2545, 0.5006, 0.825], ["O", 0.6817, 0.2638, 0.668], ["O", 0.4802, 0.4305, 0.7009], ["Si", 0.6973, 0.9041, 0.6547], ["Ba", 0.7762, 0.7786, 0.9262], ["Si", 0.3658, 0.9397, 0.6415], ["O", 0.7698, 0.0182, 0.9146], ["O", 0.408, 0.4539, 0.793], ["O", 0.1032, 0.0503, 0.6581], ["O", 0.7122, 0.1507, 0.7517], ["N", 0.1913, 0.2401, 0.7542], ["O", 0.6918, 0.9306, 0.8367], ["Ba", 0.3509, 0.3504, 0.8627], ["O", 0.8104, 0.2192, 0.6229], ["Si", 0.6627, 0.3833, 0.8843], ["O", 0.195, 0.6882, 0.9182], ["Si", 0.2504, 0.1678, 0.7786], ["Si", 0.8155, 0.8915, 0.8441], ["Si", 0.1712, 0.6744, 0.9515], ["Si", 0.8479, 0.5518, 0.7865], ["Si", 0.301, 0.6508, 0.6541], ["O", 0.6797, 0.6806, 0.7169], ["O", 0.7688, 0.7315, 0.837], ["O", 0.6461, 0.3507, 0.6204], ["N", 0.2018, 0.78, 0.7679], ["Si", 0.4305, 0.2501, 0.924], ["O", 0.291, 0.5282, 0.925], ["N", 0.0009, 0.9676, 0.9576], ["O", 0.543, 0.3229, 0.9504], ["Si", 0.8491, 0.3047, 0.7451], ["O", 0.5071, 0.9845, 0.9605], ["O", 0.2045, 0.5987, 0.6835], ["O", 0.2802, 0.1578, 0.7114], ["Ba", 0.9737, 0.2299, 0.6715], ["O", 0.2059, 0.1573, 0.8113], ["O", 0.7629, 0.5859, 0.9633], ["N", 0.9571, 0.7774, 0.6775], ["O", 0.2303, 0.8602, 0.6214], ["Si", 0.5964, 0.7629, 0.7097], ["O", 0.6558, 0.8506, 0.6234]]}, "structure_after_r2scan": {"lattice_angstrom": [[9.567, 5.524, 0.0], [-9.567, 5.524, 0.0], [0.0, 0.0, 47.972]], "sites_fractional": [["Ga", 0.9991, 0.5019, 0.5796], ["Ga", 0.1769, 0.8406, 0.5855], ["Ga", 0.0005, 0.0022, 0.5794], ["Ga", 0.1713, 0.3363, 0.5858], ["Ga", 0.3236, 0.6626, 0.5871], ["Ga", 0.3349, 0.1669, 0.5825], ["Ga", 0.4983, 0.499, 0.5835], ["Ga", 0.6608, 0.8292, 0.5867], ["Ga", 0.5023, 0.0057, 0.5863], ["Ga", 0.6623, 0.332, 0.5835], ["Ga", 0.8361, 0.6673, 0.5874], ["Ga", 0.8279, 0.1712, 0.5867], ["N", 0.1643, 0.6689, 0.5709], ["N", 0.3374, 0.0025, 0.57], ["N", 0.1652, 0.1693, 0.5705], ["N", 0.3323, 0.5031, 0.5714], ["N", 0.4936, 0.8306, 0.5733], ["N", 0.4974, 0.3329, 0.5693], ["N", 0.6695, 0.6689, 0.5719], ["N", 0.8309, 0.0023, 0.5734], ["N", 0.6667, 0.1682, 0.5706], ["N", 0.8327, 0.5, 0.5706], ["N", 0.0038, 0.8352, 0.5731], ["N", 0.0012, 0.3333, 0.5731], ["Ga", 0.1682, 0.6682, 0.5303], ["Ga", 0.3348, 0.0005, 0.5304], ["Ga", 0.168, 0.1684, 0.5299], ["Ga", 0.3338, 0.5013, 0.531], ["Ga", 0.4984, 0.8328, 0.5321], ["Ga", 0.4999, 0.3334, 0.5299], ["Ga", 0.6671, 0.6672, 0.5314], ["Ga", 0.8309, 0.0, 0.531], ["Ga", 0.6657, 0.1665, 0.5307], ["Ga", 0.8319, 0.4999, 0.5302], ["Ga", 0.0005, 0.8316, 0.531], ["Ga", 0.0002, 0.332, 0.531], ["N", 0.0, 0.5, 0.5174], ["N", 0.1667, 0.8333, 0.5174], ["N", 0.0, 0.0, 0.5174], ["N", 0.1667, 0.3333, 0.5174], ["N", 0.3333, 0.6667, 0.5174], ["N", 0.3333, 0.1667, 0.5174], ["N", 0.5, 0.5, 0.5174], ["N", 0.6667, 0.8333, 0.5174], ["N", 0.5, 0.0, 0.5174], ["N", 0.6667, 0.3333, 0.5174], ["N", 0.8333, 0.6667, 0.5174], ["N", 0.8333, 0.1667, 0.5174], ["Ga", 0.0, 0.5, 0.4766], ["Ga", 0.1667, 0.8333, 0.4766], ["Ga", 0.0, 0.0, 0.4766], ["Ga", 0.1667, 0.3333, 0.4766], ["Ga", 0.3333, 0.6667, 0.4766], ["Ga", 0.3333, 0.1667, 0.4766], ["Ga", 0.5, 0.5, 0.4766], ["Ga", 0.6667, 0.8333, 0.4766], ["Ga", 0.5, 0.0, 0.4766], ["Ga", 0.6667, 0.3333, 0.4766], ["Ga", 0.8333, 0.6667, 0.4766], ["Ga", 0.8333, 0.1667, 0.4766], ["N", 0.1667, 0.6667, 0.4632], ["N", 0.3333, 1.0, 0.4632], ["N", 0.1667, 0.1667, 0.4632], ["N", 0.3333, 0.5, 0.4632], ["N", 0.5, 0.8333, 0.4632], ["N", 0.5, 0.3333, 0.4632], ["N", 0.6667, 0.6667, 0.4632], ["N", 0.8333, 1.0, 0.4632], ["N", 0.6667, 0.1667, 0.4632], ["N", 0.8333, 0.5, 0.4632], ["N", 0.0, 0.8333, 0.4632], ["N", 1.0, 0.3333, 0.4632], ["Ga", 0.1667, 0.6667, 0.4225], ["Ga", 0.3333, 1.0, 0.4225], ["Ga", 0.1667, 0.1667, 0.4225], ["Ga", 0.3333, 0.5, 0.4225], ["Ga", 0.5, 0.8333, 0.4225], ["Ga", 0.5, 0.3333, 0.4225], ["Ga", 0.6667, 0.6667, 0.4225], ["Ga", 0.8333, 1.0, 0.4225], ["Ga", 0.6667, 0.1667, 0.4225], ["Ga", 0.8333, 0.5, 0.4225], ["Ga", 0.0, 0.8333, 0.4225], ["Ga", 1.0, 0.3333, 0.4225], ["N", 0.0, 0.5, 0.4091], ["N", 0.1667, 0.8333, 0.4091], ["N", 0.0, 0.0, 0.4091], ["N", 0.1667, 0.3333, 0.4091], ["N", 0.3333, 0.6667, 0.4091], ["N", 0.3333, 0.1667, 0.4091], ["N", 0.5, 0.5, 0.4091], ["N", 0.6667, 0.8333, 0.4091], ["N", 0.5, 0.0, 0.4091], ["N", 0.6667, 0.3333, 0.4091], ["N", 0.8333, 0.6667, 0.4091], ["N", 0.8333, 0.1667, 0.4091], ["Ga", 0.0, 0.5, 0.3683], ["Ga", 0.1667, 0.8333, 0.3683], ["Ga", 0.0, 0.0, 0.3683], ["Ga", 0.1667, 0.3333, 0.3683], ["Ga", 0.3333, 0.6667, 0.3683], ["Ga", 0.3333, 0.1667, 0.3683], ["Ga", 0.5, 0.5, 0.3683], ["Ga", 0.6667, 0.8333, 0.3683], ["Ga", 0.5, 0.0, 0.3683], ["Ga", 0.6667, 0.3333, 0.3683], ["Ga", 0.8333, 0.6667, 0.3683], ["Ga", 0.8333, 0.1667, 0.3683], ["N", 0.1667, 0.6667, 0.355], ["N", 0.3333, 1.0, 0.355], ["N", 0.1667, 0.1667, 0.355], ["N", 0.3333, 0.5, 0.355], ["N", 0.5, 0.8333, 0.355], ["N", 0.5, 0.3333, 0.355], ["N", 0.6667, 0.6667, 0.355], ["N", 0.8333, 1.0, 0.355], ["N", 0.6667, 0.1667, 0.355], ["N", 0.8333, 0.5, 0.355], ["N", 0.0, 0.8333, 0.355], ["N", 1.0, 0.3333, 0.355], ["H", 0.3333, 1.0, 0.3337], ["H", 0.1667, 0.1667, 0.3337], ["H", 0.3333, 0.5, 0.3337], ["H", 0.5, 0.8333, 0.3337], ["H", 0.6667, 0.6667, 0.3337], ["H", 0.6667, 0.1667, 0.3337], ["H", 0.8333, 0.5, 0.3337], ["H", 0.0, 0.8333, 0.3337], ["H", 1.0, 0.3333, 0.3337], ["Ga", 0.0083, 0.5001, 0.0019], ["Ga", 0.1593, 0.8284, 0.0001], ["Ga", 0.9971, 0.9912, 0.9947], ["Ga", 0.1674, 0.3307, 0.9991], ["Ga", 0.3325, 0.667, 0.0041], ["Ga", 0.3321, 0.1671, 0.0036], ["Ga", 0.4992, 0.5047, 0.9975], ["Ga", 0.6637, 0.8327, 0.0007], ["Ga", 0.4997, 0.998, 0.9992], ["Ga", 0.6756, 0.3309, 0.0014], ["Ga", 0.8272, 0.6559, 0.9989], ["Ga", 0.8416, 0.1664, 0.9992], ["N", 0.168, 0.6686, 0.0158], ["N", 0.3322, 0.9993, 0.0121], ["N", 0.1634, 0.1608, 0.0128], ["N", 0.3333, 0.499, 0.0138], ["N", 0.4996, 0.835, 0.0151], ["N", 0.5046, 0.3354, 0.0114], ["N", 0.6655, 0.6653, 0.0127], ["N", 0.8343, 0.9974, 0.0121], ["N", 0.6687, 0.1629, 0.0124], ["N", 0.8369, 0.4967, 0.014], ["N", 0.9922, 0.8244, 0.013], ["N", 0.005, 0.3315, 0.0148], ["Ga", 0.1664, 0.667, 0.0552], ["Ga", 0.333, 0.9986, 0.0539], ["Ga", 0.164, 0.1652, 0.0537], ["Ga", 0.3329, 0.4991, 0.0541], ["Ga", 0.5006, 0.8339, 0.0548], ["Ga", 0.5013, 0.3352, 0.0538], ["Ga", 0.6668, 0.6667, 0.0535], ["Ga", 0.8344, 0.9998, 0.053], ["Ga", 0.6675, 0.1657, 0.0537], ["Ga", 0.8347, 0.501, 0.0544], ["Ga", 0.9982, 0.8324, 0.0532], ["Ga", 0.0011, 0.3331, 0.0544], ["N", 0.0, 0.5, 0.0675], ["N", 0.1667, 0.8333, 0.0675], ["N", 0.0, 0.0, 0.0675], ["N", 0.1667, 0.3333, 0.0675], ["N", 0.3333, 0.6667, 0.0675], ["N", 0.3333, 0.1667, 0.0675], ["N", 0.5, 0.5, 0.0675], ["N", 0.6667, 0.8333, 0.0675], ["N", 0.5, 0.0, 0.0675], ["N", 0.6667, 0.3333, 0.0675], ["N", 0.8333, 0.6667, 0.0675], ["N", 0.8333, 0.1667, 0.0675], ["Ga", 0.0, 0.5, 0.1083], ["Ga", 0.1667, 0.8333, 0.1083], ["Ga", 0.0, 0.0, 0.1083], ["Ga", 0.1667, 0.3333, 0.1083], ["Ga", 0.3333, 0.6667, 0.1083], ["Ga", 0.3333, 0.1667, 0.1083], ["Ga", 0.5, 0.5, 0.1083], ["Ga", 0.6667, 0.8333, 0.1083], ["Ga", 0.5, 0.0, 0.1083], ["Ga", 0.6667, 0.3333, 0.1083], ["Ga", 0.8333, 0.6667, 0.1083], ["Ga", 0.8333, 0.1667, 0.1083], ["N", 0.1667, 0.6667, 0.1216], ["N", 0.3333, 1.0, 0.1216], ["N", 0.1667, 0.1667, 0.1216], ["N", 0.3333, 0.5, 0.1216], ["N", 0.5, 0.8333, 0.1216], ["N", 0.5, 0.3333, 0.1216], ["N", 0.6667, 0.6667, 0.1216], ["N", 0.8333, 1.0, 0.1216], ["N", 0.6667, 0.1667, 0.1216], ["N", 0.8333, 0.5, 0.1216], ["N", 0.0, 0.8333, 0.1216], ["N", 1.0, 0.3333, 0.1216], ["Ga", 0.1667, 0.6667, 0.1624], ["Ga", 0.3333, 1.0, 0.1624], ["Ga", 0.1667, 0.1667, 0.1624], ["Ga", 0.3333, 0.5, 0.1624], ["Ga", 0.5, 0.8333, 0.1624], ["Ga", 0.5, 0.3333, 0.1624], ["Ga", 0.6667, 0.6667, 0.1624], ["Ga", 0.8333, 1.0, 0.1624], ["Ga", 0.6667, 0.1667, 0.1624], ["Ga", 0.8333, 0.5, 0.1624], ["Ga", 0.0, 0.8333, 0.1624], ["Ga", 1.0, 0.3333, 0.1624], ["N", 0.0, 0.5, 0.1758], ["N", 0.1667, 0.8333, 0.1758], ["N", 0.0, 0.0, 0.1758], ["N", 0.1667, 0.3333, 0.1758], ["N", 0.3333, 0.6667, 0.1758], ["N", 0.3333, 0.1667, 0.1758], ["N", 0.5, 0.5, 0.1758], ["N", 0.6667, 0.8333, 0.1758], ["N", 0.5, 0.0, 0.1758], ["N", 0.6667, 0.3333, 0.1758], ["N", 0.8333, 0.6667, 0.1758], ["N", 0.8333, 0.1667, 0.1758], ["Ga", 0.0, 0.5, 0.2166], ["Ga", 0.1667, 0.8333, 0.2166], ["Ga", 0.0, 0.0, 0.2166], ["Ga", 0.1667, 0.3333, 0.2166], ["Ga", 0.3333, 0.6667, 0.2166], ["Ga", 0.3333, 0.1667, 0.2166], ["Ga", 0.5, 0.5, 0.2166], ["Ga", 0.6667, 0.8333, 0.2166], ["Ga", 0.5, 0.0, 0.2166], ["Ga", 0.6667, 0.3333, 0.2166], ["Ga", 0.8333, 0.6667, 0.2166], ["Ga", 0.8333, 0.1667, 0.2166], ["N", 0.1667, 0.6667, 0.2299], ["N", 0.3333, 1.0, 0.2299], ["N", 0.1667, 0.1667, 0.2299], ["N", 0.3333, 0.5, 0.2299], ["N", 0.5, 0.8333, 0.2299], ["N", 0.5, 0.3333, 0.2299], ["N", 0.6667, 0.6667, 0.2299], ["N", 0.8333, 1.0, 0.2299], ["N", 0.6667, 0.1667, 0.2299], ["N", 0.8333, 0.5, 0.2299], ["N", 0.0, 0.8333, 0.2299], ["N", 1.0, 0.3333, 0.2299], ["H", 0.3333, 1.0, 0.2512], ["H", 0.1667, 0.1667, 0.2512], ["H", 0.3333, 0.5, 0.2512], ["H", 0.5, 0.8333, 0.2512], ["H", 0.6667, 0.6667, 0.2512], ["H", 0.6667, 0.1667, 0.2512], ["H", 0.8333, 0.5, 0.2512], ["H", 0.0, 0.8333, 0.2512], ["H", 1.0, 0.3333, 0.2512], ["O", 0.3333, 0.0225, 0.6639], ["N", 0.498, 0.2241, 0.8951], ["Si", 0.726, 0.5487, 0.8321], ["Si", 0.2619, 0.5241, 0.7091], ["O", 0.7206, 0.4718, 0.9126], ["O", 0.5959, 0.7595, 0.6772], ["O", 0.9712, 0.2612, 0.7546], ["O", 0.3745, 0.8019, 0.6588], ["Si", 0.3703, 0.5566, 0.8035], ["O", 0.2938, 0.9097, 0.8823], ["O", 0.8415, 0.4092, 0.7663], ["Si", 0.9197, 0.3524, 0.9487], ["O", 0.9394, 0.3586, 0.9156], ["O", 0.544, 0.4342, 0.7496], ["O", 0.892, 0.4974, 0.6695], ["N", 0.8696, 0.3244, 0.7117], ["O", 0.936, 0.9747, 0.8254], ["N", 0.9997, 0.0043, 0.7101], ["O", 0.6682, 0.9051, 0.7817], ["O", 0.4207, 0.6375, 0.7162], ["Si", 0.6891, 0.4287, 0.945], ["O", 0.2679, 0.102, 0.9357], ["Si", 0.1265, 0.3248, 0.7421], ["O", 0.7668, 0.3473, 0.958], ["Si", 0.6254, 0.9579, 0.7534], ["O", 0.8516, 0.9292, 0.662], ["O", 0.3557, 0.5279, 0.6603], ["Si", 0.9744, 0.9168, 0.6801], ["O", 0.4596, 0.7906, 0.9186], ["O", 0.7145, 0.436, 0.7119], ["O", 0.8941, 0.2113, 0.9631], ["O", 0.611, 0.8118, 0.9636], ["Si", 0.2579, 0.1014, 0.6503], ["Si", 0.3317, 0.4284, 0.9425], ["O", 0.0426, 0.1055, 0.9103], ["O", 0.1428, 0.7873, 0.9634], ["O", 0.0459, 0.4448, 0.8642], ["O", 0.8483, 0.9146, 0.8762], ["N", 0.3292, 0.6337, 0.8724], ["O", 0.1643, 0.6613, 0.8315], ["O", 0.41, 0.22, 0.7815], ["O", 0.2431, 0.6039, 0.6225], ["N", 0.6659, 0.4803, 0.7979], ["N", 0.4935, 0.4705, 0.6221], ["Si", 0.0935, 0.0161, 0.9312], ["Si", 0.5756, 0.841, 0.8101], ["N", 0.6244, 0.4475, 0.8576], ["O", 0.9096, 0.1826, 0.875], ["Si", 0.6469, 0.4822, 0.6327], ["O", 0.328, 0.705, 0.9651], ["O", 0.3667, 0.349, 0.9174], ["Ba", 0.5449, 0.0042, 0.8804], ["O", 0.4577, 0.8886, 0.7534], ["Si", 0.8549, 0.6222, 0.6599], ["Si", 0.7797, 0.3673, 0.69], ["Si", 0.0884, 0.9883, 0.8281], ["O", 0.3407, 0.6336, 0.7783], ["Si", 0.3156, 0.2887, 0.6993], ["Si", 0.1977, 0.5602, 0.8505], ["O", 0.1962, 0.331, 0.6236], ["Si", 0.3444, 0.4049, 0.6399], ["O", 0.1726, 0.4941, 0.7382], ["Si", 0.0421, 0.7003, 0.8335], ["O", 0.4399, 0.8618, 0.8068], ["O", 0.5182, 0.6761, 0.8159], ["O", 0.6826, 0.0188, 0.6629], ["N", 0.514, 0.0342, 0.6251], ["Si", 0.1429, 0.887, 0.8809], ["Si", 0.9169, 0.3301, 0.8822], ["Si", 0.345, 0.7864, 0.7773], ["Si", 0.0909, 0.821, 0.7784], ["O", 0.2089, 0.3212, 0.9628], ["O", 0.3149, 0.2688, 0.6632], ["Ba", 0.0305, 0.6394, 0.7218], ["N", 0.1433, 0.9829, 0.7623], ["O", 0.6569, 0.8864, 0.7265], ["Si", 0.8897, 0.0572, 0.8961], ["Si", 0.5101, 0.3914, 0.7817], ["N", 0.0891, 0.8488, 0.8136], ["Si", 0.6064, 0.488, 0.7194], ["O", 0.7645, 0.3136, 0.8757], ["O", 0.0648, 0.8868, 0.9097], ["O", 0.9258, 0.6827, 0.7699], ["N", 0.0442, 0.5044, 0.9633], ["O", 0.1458, 0.0136, 0.86], ["O", 0.298, 0.1411, 0.6188], ["Si", 0.312, 0.6535, 0.9055], ["Si", 0.6645, 0.1326, 0.6436], ["O", 0.6786, 0.521, 0.6655], ["Si", 0.1294, 0.0658, 0.7327], ["O", 0.0254, 0.7415, 0.8652], ["N", 0.8131, 0.6241, 0.6246], ["Si", 0.4857, 0.8314, 0.9514], ["O", 0.4732, 0.5218, 0.9603], ["N", 0.8877, 0.5653, 0.8216], ["N", 0.2017, 0.3457, 0.7067], ["O", 0.2461, 0.4814, 0.8265], ["O", 0.6774, 0.2411, 0.6684], ["O", 0.4711, 0.4127, 0.6998], ["Si", 0.6906, 0.8789, 0.6554], ["Ba", 0.7573, 0.7609, 0.9255], ["Si", 0.3619, 0.9247, 0.642], ["O", 0.7538, 0.0009, 0.9145], ["O", 0.3963, 0.4311, 0.7941], ["O", 0.0963, 0.0265, 0.6569], ["O", 0.7029, 0.1273, 0.7519], ["N", 0.183, 0.2201, 0.7549], ["O", 0.6786, 0.9104, 0.8369], ["Ba", 0.3394, 0.325, 0.8609], ["O", 0.8071, 0.1977, 0.6239], ["Si", 0.6491, 0.3644, 0.884], ["O", 0.1852, 0.6749, 0.9181], ["Si", 0.2385, 0.1453, 0.7794], ["Si", 0.8021, 0.8713, 0.8441], ["Si", 0.1631, 0.6642, 0.9513], ["Si", 0.8355, 0.5293, 0.787], ["Si", 0.2923, 0.6336, 0.6549], ["O", 0.669, 0.655, 0.7186], ["O", 0.7577, 0.7114, 0.8377], ["O", 0.6446, 0.3426, 0.6208], ["N", 0.1895, 0.7565, 0.769], ["Si", 0.4144, 0.2308, 0.9234], ["O", 0.288, 0.521, 0.9243], ["N", 0.9868, 0.95, 0.9582], ["O", 0.5262, 0.3037, 0.9502], ["Si", 0.8392, 0.2826, 0.7458], ["O", 0.4999, 0.9771, 0.9611], ["O", 0.1961, 0.58, 0.6842], ["O", 0.2772, 0.1409, 0.7122], ["Ba", 0.9641, 0.205, 0.6741], ["O", 0.1925, 0.1348, 0.812], ["O", 0.7454, 0.569, 0.9638], ["N", 0.9555, 0.7585, 0.6791], ["O", 0.2276, 0.849, 0.6216], ["Si", 0.5878, 0.7384, 0.7105], ["O", 0.647, 0.8269, 0.624]]}, "definitions": "The barrier for holes is the channel's valence edge less the insulator's, and that for electrons is the insulator's conduction edge less the channel's. By our own rule, the glass's valence edge passes over one filled level for every 20 anions, which in oxides usually puts it 0.2 to 0.7 eV under the highest, and with nitrogen can put it further. Its conduction edge passes over up to as many empty levels that are spread over fewer than ten atoms.", "run_times": ["r²SCAN and HSE06 on the channel's crystal (4 atoms): 11 s on 16 vCPUs (Intel Xeon).", "melt, quench and vibrations of the glass with PET-MAD, 6 runs (112 atoms): 2,120 to 2,787 s each on 4 vCPUs (AMD EPYC).", "r²SCAN relaxation of the glass in the DFT code, 6 runs (112 atoms): 194 to 450 s each on 16 vCPUs (Intel Xeon).", "levels of the glass in the DFT code, once with HSE06 and twice with dielectric-dependent PBE0, 6 runs (112 atoms): 291 to 710 s each on 16 vCPUs (Intel Xeon).", "melt and quench of the insulator on the channel with PET-MAD, 10 runs (304 atoms): 687 to 2,940 s each on 16 vCPUs (AMD EPYC, Intel Xeon).", "r²SCAN relaxation of the stack in the DFT code, 10 runs (394 atoms): 501 to 1,030 s each on 16 vCPUs (Intel Xeon)."]}